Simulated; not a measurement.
{"material": "amorphous Ta₄₄Al₃₆Hf₁₃Si₇ oxide", "nominal_atomic_percent": {"Al": 11.84, "Hf": 4.28, "O": 67.11, "Si": 2.3, "Ta": 14.47}, "how_its_cells_were_made": "The learned potential PET-MAD-S 1.6 cooled 6 melts of about 99 atoms (starting temperature 4100 to 4500 K) at 90 to 98 K/ps, with its pressure corrected to DFT's, to 45% of their starting temperature, and then to 300 K in a few ps. VASP, in r²SCAN+rVV10 without spin, then relaxed each glass's atoms and volume at 0 K. Springs kept the hot anions from pairing. So fast a quench leaves more disorder than a real glass has, and the composition may really crystallise or unmix.", "cells": 6, "density": {"method": "The volume that VASP's r²SCAN+rVV10 gave after the learned potential's quench.", "known_error": "It was 4% from the measured density (root mean square) in 45 oxide glasses and dense films.", "g_per_cm3": 6.11}, "thermal_conductivity": {"method": "Calculated by the harmonic theory of Allen and Feldman, in r²SCAN+rVV10 without spin, by our plane-wave PAW DFT code. That relaxed each cell's atoms again at its volume, to 0.003 eV/Å, and found its force constants by perturbation theory, at 500 eV and Γ. They were interpolated to 4×4×4 wavevectors, with the long-ranged forces of the Born charges. A mode's diffusivity sums its couplings to the others by the heat flux, and we gave that sum's delta function a Gaussian's standard deviation of 1.2 to 1.3 meV, which is four spacings of the lower half of the modes. The modes have Bose–Einstein statistics, and the structure is frozen at every temperature. Anharmonicity, the long free paths of sound waves, any electrons' heat and a film's interfaces are left out.", "known_error": "It usually reads low, and it failed its check on films. For about 55 bulk oxide glasses at room temperature, it gave a median 0.8 of the measured value, and 0.65 to 1.1 for eight in ten. About a quarter of those were measured as diffusivities, which we multiplied by our own heat capacities. For 19 oxide and nitride films the median was 0.8 too, but that range was 0.5 to 1.6, and it predicted the changes between one laboratory's films no better than assuming none. In–Zn and In–Ga–Zn oxides read 0.45 to 0.75, and no oxide of Hf or Zr could be checked. Other temperatures are nearly unchecked, and the cold values can be much lower still, as Si₃N₄'s was at 100 K.", "numerical_tests": "In tests on three to fourteen oxide cells each, other k-points, a higher cutoff or HSE06 moved the value at 300 K by under 2%. Twice the atoms moved Al₂O₃'s by 2%, and SiO₂'s by −1 ± 8%. VASP's force constants, with our own sum, agreed within 3% in two cells.", "cautions": ["Some of these results are doubtful; see the notes after them."], "at_300_k_w_per_m_k": 0.715, "its_standard_error_over_the_cells": 0.02, "by_cell_at_300_k_w_per_m_k": {"1": 0.748, "2": 0.68, "3": 0.706, "4": 0.68, "5": 0.777, "6": 0.7}, "thermal_diffusivity_at_300_k_mm2_per_s": 0.324, "by_temperature_w_per_m_k": {"100 K": 0.351, "150 K": 0.486, "200 K": 0.585, "250 K": 0.66, "300 K": 0.715, "400 K": 0.79, "500 K": 0.834, "600 K": 0.861}, "notes_on_the_results": {"cautions": ["In cell 5, some interpolated modes away from Γ are imaginary, and are left out."]}}, "minimum_thermal_conductivity": {"method": "Cahill and Pohl's formula, for comparison, with the speeds of sound from Voigt's averages of VASP's r²SCAN+rVV10 elastic constants. For those a learned potential proposed how the ions follow a strain.", "known_error": "For about 75 oxides and nitrides, the value at 300 K was a median 1.0 times the measured one, and 0.7 to 1.6 for eight in ten. Such cells' Young's moduli average about a fifth under the measured ones, so the speeds are probably a tenth low.", "longitudinal_and_transverse_speeds_km_per_s": [4.64, 2.54], "at_300_k_w_per_m_k": 0.88, "at_high_temperature_w_per_m_k": 0.97}, "thermodynamics": {"method": "Our harmonic sums over the same r²SCAN+rVV10 modes of our DFT code, at constant volume.", "known_error": "They weren't checked against measurements. They leave out anharmonicity, expansion, the glass transition and the configurational entropy.", "heat_capacity_j_per_g_k": {"100 K": 0.144, "150 K": 0.218, "200 K": 0.278, "250 K": 0.325, "300 K": 0.361, "400 K": 0.411, "500 K": 0.442, "600 K": 0.462}, "vibrational_entropy_at_300_k_j_per_k_and_mole_of_atoms": 18.1, "zero_point_energy_mev_per_atom": 79.5}, "vibrations": {"method": "Our sums over the same harmonic r²SCAN+rVV10 modes and Allen–Feldman diffusivities of our DFT code, with the cells pooled. A participation ratio is 1 where all atoms share a mode's energy equally.", "known_error": "They weren't checked against measurements. In four cells of various glasses, VASP's wavenumbers agreed within about 5 cm⁻¹ (root mean square). So small a cell describes the lowest band poorly, and overstates a localised mode's participation ratio.", "columns": ["per cent of the modes", "their mean diffusivity in mm²/s", "per cent of the conductivity at 300 K", "their mean participation ratio at Γ", "per cent of the infrared intensity at Γ, by the Born charges of every cell"], "by_wavenumber_per_cm": {"0 to 100": [9.0, 0.535, 21.1, 0.21, 0.5], "100 to 200": [15.2, 0.355, 22.8, 0.33, 3.0], "200 to 300": [15.2, 0.335, 19.9, 0.41, 8.7], "300 to 400": [13.7, 0.305, 14.8, 0.37, 10.5], "400 to 500": [11.1, 0.225, 7.7, 0.3, 11.2], "500 to 600": [9.3, 0.189, 4.5, 0.23, 14.4], "600 to 700": [7.8, 0.22, 3.5, 0.21, 19.3], "700 to 800": [6.4, 0.266, 2.8, 0.21, 13.7], "800 to 900": [5.4, 0.264, 1.9, 0.18, 8.6], "900 to 1000": [4.4, 0.195, 0.9, 0.13, 5.8], "1000 to 1100": [1.7, 0.095, 0.1, 0.06, 2.6], "1100 to 1200": [0.7, 0.056, 0.0, 0.02, 1.6]}}, "dielectric_response": {"method": "Perturbation theory in r²SCAN+rVV10 by our DFT code, on a shifted 2×2×2 mesh, with the ions' part from the harmonic modes at Γ. One soft mode can dominate that part in a cell, so these are medians over every cell.", "known_error": "These weren't themselves checked against measurements. In 356 oxide cells both constants were a median 2% above those of a method in VASP, whose static constant erred by about 25% against measured oxides. That one was 1.6 to 1.8 times too high for five of nine films with much La or Zr, and only 0.4 to 0.6 of the four highest measured constants, those of Nb₂O₅, SrTa₂O₆, LaLuO₃ and a bismuth borate.", "electronic_dielectric_constant": 3.52, "static_dielectric_constant": 12.2, "mean_born_charges_e": {"Al": 3.09, "Hf": 4.97, "O": -2.15, "Si": 3.5, "Ta": 5.44}}, "run_times": ["r²SCAN+rVV10 relaxation, perturbation theory with a field and Allen–Feldman sums in our DFT code, 6 runs (97 to 101 atoms): 476 to 593 s each on 16 vCPUs (AMD EPYC)."]}